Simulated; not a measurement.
{"formula": "Ga2Ti5N3", "space_group": "R-3m", "property": "orbital make-up of the electronic states", "method": {"name": "r²SCAN, with Löwdin's projections of the states", "program": "our DFT code", "known_error": "In our tests on 61 crystals, our DFT code and VASP agreed within 0.05 eV on a centre and 1 point on a share nine times in ten, but another choice of orbitals often changes a share by 10 to 60% of itself, and typically moves a centre by 0.1 eV, or by 0.3 for an early metal's d and 0.7 for a metal's p."}, "notes": ["Our DFT code projects the states on free atoms' orbitals, made orthogonal by Löwdin's method, and our own script averages over energy, so counts and shares are approximate.", "A shell's centre is the mean energy of the middle 80% of its filled states, over all its element's atoms, and its marks are the means around their 10% and 90% points. Its count includes its share of the bonds, so a formally empty shell has one too.", "What a shell has below the lowest energy that is counted, as in the 2s bands of N, O and F, is left out, so its count can be short.", "Energies are from the Fermi level, and states are counted down to −12 eV, or −17 for Ga 4s. A shell may have gaps between its marks, so its centre is a mean and needn't be a level. Weight in a distant band can pull a mark far out, and the centre too.", "Densities of states are of both spins, and are converged to about 5%, except beside narrow peaks and in dips. Those at the Fermi level are averaged over about 0.1 eV, so beside a steep edge they take in its tail.", "The rest of the states lies in shells that aren't named, such as most elements' outer s, or in no orbital, as between the atoms. Most metals' empty p shells aren't projected on, so their neighbours' counts and shares take in part of that weight."], "structure": {"cell": {"a": 2.998, "c": 47.041}, "sites": [["Ga", "6c", 0, 0, 0.0961], ["Ti", "3a", 0, 0, 0], ["Ti", "6c", 0, 0, 0.1912], ["Ti", "6c", 0, 0, 0.283], ["N", "3b", 0, 0, 0.5], ["N", "6c", 0, 0, 0.3598]], "relaxed_in": "r²SCAN", "starting_structure": "a calculated one, made by putting other elements into a structure from the Materials Project or the Crystallography Open Database and relaxing it with the learned potential PET-OMat"}, "values": {"filled_shells": {"Ga 4s": {"electrons_per_atom": 1.2, "centre_eV": -6.37, "lower_mark_eV": -9.3, "upper_mark_eV": -3.1}, "Ga 4p": {"electrons_per_atom": 2.3, "centre_eV": -3.02, "lower_mark_eV": -7.5, "upper_mark_eV": -1.2}, "Ti 3d": {"electrons_per_atom": 2.7, "centre_eV": -2.87, "lower_mark_eV": -6.3, "upper_mark_eV": -0.3}, "N 2p": {"electrons_per_atom": 4.1, "centre_eV": -5.64, "lower_mark_eV": -7.0, "upper_mark_eV": -4.5}}, "states_at_the_fermi_level_per_eV_per_atom": 0.56, "mean_states_per_eV_per_atom_in_ranges_from_the_fermi_level": {"−1.5 to 0 eV": 0.39, "−0.3 to 0 eV": 0.46, "0 to 0.3 eV": 0.47, "0 to 1.5 eV": 0.61}, "shares_at_the_fermi_level_percent": {"Ti 3d": 85, "N 2p": 6, "Ga 4p": 5, "the rest": 3}, "states_at_the_fermi_level_per_eV_per_atom_of_its_element": {"Ga 4s": 0.008, "Ga 4p": 0.14, "Ti 3d": 0.96, "N 2p": 0.12}}, "ground_state": {"method": "r²SCAN", "program": "our DFT code", "energy_above_hull_meV_per_atom": 13, "magnetic_order": "none"}, "notes_on_the_results": {"notes": ["Within 1.5 eV of the Fermi level the density of states, per eV and atom and averaged over about 0.1 eV, is highest (0.96) at the upper end of that range. Within 1.5 eV of the Fermi level it is lowest (0.28) at −0.65 eV."]}, "run_times": {"this_property": ["Our DFT code, r²SCAN single point with density of states (10 atoms, 14×14×14 k-mesh, 25×25×25 k-mesh for the density of states): 65 s on 16 vCPUs (AMD EPYC)."]}}